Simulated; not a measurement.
{"formula": "CaLa2MnO6", "space_group": "R-3", "property": "electric field gradients and quadrupole couplings", "method": {"name": "r²SCAN+U (U = 1.7 eV on Mn)", "program": "dft", "known_error": "In our tests on 74 crystals, none a known magnet or with a U, 83 quadrupole couplings lay typically 10% from the measured ones, but small ones can be far off, and in four salts with nearly degenerate d orbitals Fe's Mössbauer splittings were mostly 1.6 to 3 times too large."}, "notes": ["The gradients are for atoms at rest. Vzz is the tensor's principal value of largest size. A coupling is the size of eQVzz/h, for the isotope's tabulated quadrupole moment Q (Stone, IAEA, INDC(NDS)-0833, 2021).", "The gradients are those of the magnetic state, whose order, uneven filling of the orbitals or slight distortion can give a site a gradient or an asymmetry that the structure's symmetry forbids. Where it makes a site's atoms differ, the largest is given. An NQR line leaves out the hyperfine field of that order, which would split it.", "The remaining notes are on the crystal's structure and ground state.", "In our tests on oxides, the gap in r²SCAN with a U missed measured ones by 0.5 eV on average, and was about as often too wide as too narrow.", "r²SCAN+U can choose the wrong magnetic order, or give one to a crystal that really has none."], "values": {"sites": {"Ca": {"Vzz_1e21_V_per_m2": 2.65, "asymmetry": 0.0, "isotope": "43Ca", "quadrupole_coupling_size_MHz": 2.61, "highest_NQR_line_MHz": 0.559}, "La": {"Vzz_1e21_V_per_m2": 13.9, "asymmetry": 0.0, "isotope": "139La", "quadrupole_coupling_size_MHz": 69.2, "highest_NQR_line_MHz": 14.8}, "Mn": {"Vzz_1e21_V_per_m2": 0.192, "asymmetry": 0.06, "Vzz_axis": "along c", "isotope": "55Mn", "quadrupole_coupling_size_MHz": 1.53, "highest_NQR_line_MHz": 0.458}, "O": {"Vzz_1e21_V_per_m2": 4.77, "asymmetry": 0.64, "isotope": "17O", "quadrupole_coupling_size_MHz": 2.95, "highest_NQR_line_MHz": 0.829}}}, "structure": {"cell": {"a": 5.783, "c": 13.513}, "sites": [["Ca", "3a", 0, 0, 0], ["La", "6c", 0, 0, 0.2577], ["Mn", "3b", 0, 0, 0.5], ["O", "18f", 0.0385, 0.4309, 0.2478]], "relaxed_in": "r²SCAN+U (U = 1.7 eV on Mn)", "starting_structure": "a calculated one from the Materials Project"}, "ground_state": {"method": "r²SCAN+U", "program": "dft", "energy_above_hull_meV_per_atom": 13, "magnetic_order": "antiferromagnetic"}, "notes_on_the_results": {"notes": ["By Löwdin's projections, Mn's d orbitals hold 4.96 electrons, and dxy + dx²−y² − (dxz + dyz)/2 − dz² is −0.01, with z along the axis of Vzz. These counts move charge from anions to cations, so they compare only between sites with like neighbours, and to about 0.03 electron. A positive imbalance makes Vzz more positive, but uneven p orbitals, which aren't counted, often outweigh it.", "The remaining notes are on the crystal's structure and ground state.", "The crystal lies 13 meV per atom above another structure of this formula, one from our own calculations in space group P2_1/c."]}, "run_times": {"this_property": ["r²SCAN+U single point with electric field gradients (20 atoms, 162 k-points, spin-polarised): 49 s on 16 vCPUs (AMD EPYC).", "r²SCAN+U single point (20 atoms, 162 k-points, spin-polarised): 58 s on 16 vCPUs (AMD EPYC).", "Together these used 29 vCPU-minutes."]}}